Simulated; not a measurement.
{"formula": "CuS2", "space_group": "Pnnm", "property": "electric field gradients and quadrupole couplings", "method": {"name": "r²SCAN", "program": "dft", "known_error": "In our tests on 74 crystals, 83 quadrupole couplings of various elements lay typically 10% from the measured ones, and within 25% four times in five, though small ones can be far off."}, "notes": ["The gradients are for atoms at rest. Vzz is the tensor's principal value of largest size. A coupling is the size of eQVzz/h, for the isotope's tabulated quadrupole moment Q (Stone, IAEA, INDC(NDS)-0833, 2021)."], "caution": "Some of these results are doubtful; see the notes after them.", "structure": {"cell": {"a": 4.719, "b": 5.79, "c": 3.594}, "sites": [["Cu", "2a", 0, 0, 0], ["S", "4g", 0.1716, 0.3949, 0]], "relaxed_in": "r²SCAN", "starting_structure": "a calculated one from the Materials Project"}, "values": {"sites": {"Cu": {"Vzz_1e21_V_per_m2": -1.42, "asymmetry": 0.16, "Vzz_axis": "at 62° to its shortest bond (to S)", "isotope": "63Cu", "quadrupole_coupling_size_MHz": 7.57, "highest_NQR_line_MHz": 3.8}, "S": {"Vzz_1e21_V_per_m2": 18.1, "asymmetry": 0.16, "isotope": "33S", "quadrupole_coupling_size_MHz": 30.4, "highest_NQR_line_MHz": 15.3}}}, "ground_state": {"method": "r²SCAN", "program": "dft", "energy_above_hull_meV_per_atom": 7, "magnetic_order": "none"}, "notes_on_the_results": {"notes": ["By Löwdin's projections, Cu's d orbitals hold 9.64 electrons, and dxy + dx²−y² − (dxz + dyz)/2 − dz² is −0.03, with z along the axis of Vzz. These counts move charge from anions to cations, so they compare only between sites with like neighbours, and to about 0.03 electron. A positive imbalance makes Vzz more positive, but uneven p orbitals, which aren't counted, often outweigh it.", "At S, a coarser mesh of k-points may change the gradient by up to a quarter, or by 0.04 × 10²¹ V/m² where it is small."]}, "run_times": {"this_property": ["r²SCAN single point with electric field gradients (6 atoms, 3,840 k-points): 7 s on 16 vCPUs (AMD EPYC).", "r²SCAN single point with electric field gradients (6 atoms, 1,872 k-points): 27 s on 4 vCPUs (Intel Xeon).", "r²SCAN single point (6 atoms, 924 k-points): 19 s on 4 vCPUs (AMD EPYC).", "Together these used 4.9 vCPU-minutes."]}}